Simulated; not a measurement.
{"formula": "K6OS2", "space_group": "P2_1/c", "property": "Bader charges", "method": {"name": "r²SCAN+rVV10, with Bader's analysis of the density", "program": "our DFT code", "known_error": "In our tests on over 100 crystals, our DFT code's and VASP's mean charges of an element differed by 0.01 e in the median, and by about 0.3 e at most, in perchlorates, where our DFT code's match a calculation with all the electrons."}, "notes": ["A Bader charge is not an oxidation state: in a salt it's usually smaller, and in an alloy it also counts how the atoms share the space.", "Our own script averages the atoms' charges, and gives any maximum of the density on a bond between two like atoms of a non-metal or metalloid to those atoms.", "The remaining notes are on the crystal's structure and ground state.", "The gap in r²SCAN+rVV10 is typically 20 to 30% too narrow, by our tests."], "structure": {"cell": {"a": 6.328, "b": 8.52, "c": 11.252, "beta": 119.19}, "sites": [["K", "4e", 0.1657, 0.0355, 0.2493], ["K", "4e", 0.1823, 0.7175, 0.057], ["K", "4e", 0.3796, 0.1401, 0.0482], ["O", "2a", 0, 0, 0], ["S", "4e", 0.2913, 0.1049, 0.7286]], "relaxed_in": "r²SCAN+rVV10", "starting_structure": "a calculated one from the Alexandria database"}, "values": {"mean_charges_e": {"K": 0.76, "O": -1.48, "S": -1.55}, "mean_basin_volumes_Å3": {"K": 24.0, "O": 19.8, "S": 47.5}}, "ground_state": {"method": "r²SCAN+rVV10", "program": "our DFT code", "energy_above_hull_meV_per_atom": 61, "magnetic_order": "none"}, "notes_on_the_results": {"notes": ["The basins leave out 2% of the cell, where the density is under 0.001 electrons per bohr³."]}, "run_times": {"this_property": ["Our DFT code, r²SCAN+rVV10 single point with Bader charges (18 atoms, 72 k-points): 19 s on 16 vCPUs (Intel Xeon)."]}}